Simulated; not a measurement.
{"formula": "HfTiCu", "space_group": "I4mm", "property": "optical response and colour of a metal", "method": {"name": "r²SCAN", "program": "dft", "known_error": "In our tests on 21 metals, its reflectance near 633 nm missed the measured one by 4 percentage points in the median, but by 19 to 28 in copper, TiN and AuAl₂, and in an earlier test by 38 in VN."}, "notes": ["The spectrum is that of independent particles, without local fields or spin–orbit coupling. The free electrons' damping isn't calculated, but taken as 0.1 eV. The transitions between bands are smeared by 0.1 eV, and their lifetimes, which would smooth peaks and dips, are left out.", "A reflectance is a flat surface's at normal incidence, and the colour is that of its mirror reflection in daylight. They and ε are means over polarisations. The film is free-standing and has that mean ε, and the sunlight is AM1.5G. The sphere is far smaller than the wavelength, and a value for a range is a mean over photon energy. The dip is the lowest clear local minimum from 390 to 750 nm, and its place is only rough.", "r²SCAN puts the filled d bands of Cu too high, so any transitions from them begin too low, in a true metal by some tenths of an eV.", "The lowest plasmon is taken as the first energy at which ε₁ rises through zero with an ε₂ under 2, or under 5 if that zero is sharp. The strongest peak of energy loss can lie far higher. Over 8 eV ε₁ often grazes zero, so the plasmon can be many eV wide, and another zero could have counted. Its energy hasn't been tested against measurement."], "caution": "The crystal's structure or ground state is in some doubt; see the notes after the results.", "structure": {"cell": {"a": 3.057, "c": 10.813}, "sites": [["Hf", "2a", 0, 0, 0], ["Ti", "2a", 0, 0, 0.3161], ["Cu", "2a", 0, 0, 0.6737]], "relaxed_in": "r²SCAN", "starting_structure": "a calculated one from the Open Quantum Materials Database"}, "values": {"unscreened_plasma_energy_of_free_electrons_eV": 3.35, "least_unscreened_plasma_energy_over_polarisations_eV": 2.73, "polarisation_of_plasmon_and_onset": "across c", "lowest_plasmon_eV": 15.13, "interband_onset_eV": null, "reflectance_percent": {"450 nm": 59, "550 nm": 60, "633 nm": 57, "650 nm": 56}, "permittivity_at_633_nm": {"ε1": 5.9, "ε2": 27}, "dip_in_reflectance": {"wavelength_nm": 700, "reflectance_percent": 54}, "interband_ε2": {"0.5 eV": 64, "0.75 eV": 44, "1 eV": 40, "1.25 eV": 33, "1.5 eV": 25, "2 eV": 28, "3 eV": 14, "5 eV": 9.9}, "colour_CIELAB": {"L*": 81, "a*": -1, "b*": 0, "C*": 1}, "sunlight_absorbed_by_an_opaque_piece_percent": 41, "daylight_through_a_10_nm_film_percent": 16, "width_of_hyperbolic_range_eV": 0.0, "absorption_of_a_small_sphere_in_water_um2_per_um3": {"400 to 700 nm": 13, "700 to 1350 nm": 4.6}, "mean_interband_ε2_from_800_to_2500_nm": 40}, "ground_state": {"method": "r²SCAN", "program": "dft", "energy_above_hull_meV_per_atom": 17, "magnetic_order": "none"}, "notes_on_the_results": {"notes": ["The free electrons' plasma energy is 3.35 eV (3.6 across c and 2.7 along c). The plasmon is given for light polarised across c, where the crystal conducts best. That polarisation's ε₁ first rises through zero at 0.73 eV, but with an ε₂ of 40 that is too damped to count as a plasmon. The lowest zero that is sharp, or has little loss, is the plasmon at 15.13 eV.", "Up to 8 eV, the mean ε₂ of the transitions between bands has local peaks of 29 at 2.1 eV, 12 at 4.4 eV and 6.4 at 7.4 eV. For light polarised across c, the ε₂ of the transitions between bands is already over 1 at 0.3 eV, the lowest energy that is looked at, so no onset is given. A clear window, in which it stays under 1 just above the plasmon, is looked for only where the plasmon lies under 5 eV.", "At 633 nm, by axis, ε is 10 + 31i across c and −2.3 + 21i along c.", "Between 0.5 and 5 eV, a small sphere of it in water absorbs with its most prominent peak at 3.49 eV, where its cross-section for each volume is 43 μm² per μm³ and ε is −2.2 + 8.4i for the polarisation that absorbs most. By 5 eV that cross-section has risen further, to 55. The sphere's plasmon needs ε₁ near −3.5 and a small ε₂.", "From 1.35 eV to 2.17 eV, ε₁ is negative for one polarisation and positive for another, and that is the widest of several such stretches. But to count as hyperbolic it has to be larger in size than ε₂ in both, and no such range is 0.05 eV wide. Within that stretch it comes nearest at 1.60 eV, where ε is 9.2 + 22i across c and −9.2 + 26i along c.", "The remaining notes are on the crystal's structure and ground state.", "Another structure of this formula, one from OQMD in space group P4/nmm, lies 6 meV per atom below the crystal."]}, "run_times": {"this_property": ["r²SCAN single point with independent-particle optics (3 atoms, 1,125 k-points, 55 bands, k·p interpolation between the k-points): 31 s on 4 vCPUs (AMD EPYC)."]}}